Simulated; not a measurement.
{"formula": "CeHIBr", "space_group": "P-3m1", "property": "refractive index and optical absorption", "method": {"name": "r²SCAN+rVV10 by independent particles, moved to HSE06's gap, without excitons, local fields, phonons or spin–orbit coupling", "program": "dft", "known_error": "We have no test on magnets, and in our tests on 54 other crystals with direct gaps over 1.2 eV, it missed the refractive index measured below the gap by 3% on average."}, "notes": ["Spin–orbit coupling, which is left out, splits a partly filled f shell, and may change the gap and this spectrum markedly.", "The onsets share the error of HSE06's gap. We have no test on such magnets, and in our tests on 44 magnetic insulators of 3d metals HSE06 missed the measured gap by 0.7 eV on average.", "The remaining notes are on the crystal's structure and ground state.", "r²SCAN leaves the 4f electron of trivalent Ce at the Fermi level, which can make an insulator a metal. A partly filled 4f shell has several states in r²SCAN, and a calculation can end in one that is up to 0.1 eV per atom above the lowest.", "r²SCAN+rVV10 can choose the wrong magnetic order, or give one to a crystal that really has none."], "caution": "Some of these results are doubtful; see the notes after them.", "values": {"refractive_index_at_long_wavelengths": 1.98, "electronic_permittivity": 3.91, "refractive_index_at_589_nm": 2.02, "refractive_index_at_589_nm_by_polarisation": {"across c": 2.03, "along c": 1.99}, "birefringence_at_long_wavelengths": 0.038, "birefringence_at_589_nm": 0.044, "abbe_number": 36, "onset_of_direct_absorption_at_1_per_μm_eV": 3.84, "onset_above_band_gap_eV": 0.02, "onset_of_direct_absorption_at_10_per_μm_eV": 6.12, "direct_absorption_at_589_nm_per_μm": 0, "efficiency_of_an_ideal_solar_cell_0.5_μm_thick_by_direct_absorption_percent": 0.2}, "structure": {"cell": {"a": 4.101, "c": 14.719}, "sites": [["Ce", "2c", 0, 0, 0.2336], ["H", "2d", "1/3", "2/3", 0.2361], ["I", "2d", "1/3", "2/3", 0.6171], ["Br", "2d", "1/3", "2/3", 0.8958]], "relaxed_in": "r²SCAN+rVV10", "starting_structure": "a calculated one from the Open Quantum Materials Database"}, "ground_state": {"method": "r²SCAN+rVV10", "program": "dft", "energy_above_hull_meV_per_atom": 0, "magnetic_order": "ferromagnetic", "kind_of_order_is_decided_in_this_method": false}, "notes_on_the_results": {"notes": ["Every transition is moved up by 2.92 eV, which makes the least direct gap 3.83 eV, as in HSE06. That is also its band gap, to within 0.02 eV. The calculated cell, of 32 atoms, is nearly 4 copies of a smaller one, whose bands it folds together, so the least direct gap here may be an indirect gap of that smaller cell.", "The transition across r²SCAN+rVV10's least direct gap is forbidden or nearly so: its Kane energy 2|p|²/m is under 0.01 eV. The first transition at that point whose mean Kane energy is 1 eV or more lies 2.68 eV higher.", "The polarisations' onsets lie close together: their spread, from where one reaches 1 per μm to where all do, is 0.06 eV.", "Up to 11 eV, the mean ε₂, smoothed by 0.1 eV, has peaks of 0.41 at 4.0 eV, 0.22 at 4.6 eV and 8.1 at 9.1 eV.", "The shift exceeds the gap that it corrects, so the strength of the absorption near the edge is uncertain. Where that absorption is strong, the index is uncertain too, even at long wavelengths. In a magnet one shift for all transitions is crude, and those within an ion's own shell, which colour many such crystals, are missing. Its magnetic order, with its orbitals, has less symmetry than the given structure, and so adds to any difference between polarisations. Domains, or warmth, would average that part out. Local fields would lower the index and the absorption most for light polarised perpendicular to its layers. In our tests on four layered semiconductors, that index less the one within the layers was 0.2 to 0.6 too high, so a large birefringence may be half the real one, and a small one many times too small or of the wrong sign. If p, d or f levels of I form a band edge, spin–orbit coupling mixes them, which can brighten a weak or forbidden transition, though not one that parity forbids. r²SCAN+rVV10 misplaces the f levels of Ce, so the transitions from or to them are unreliable.", "The order of its spins splits polarisations that the given structure makes alike, so the spread of the onsets is unsure, and the birefringence may owe something to that order.", "The remaining notes are on the crystal's structure and ground state.", "The magnetic order is undecided, since the lowest states are too close to rank with confidence.", "Beside the open 4f shell of trivalent Ce, the gap in r²SCAN+rVV10 usually opens at the 4f levels, and one of this size was typically a third of HSE06's in our tests."]}, "run_times": {"this_property": ["HSE06 single point with band energies (32 atoms, 8 k-points, bands at 5 k-points, spin-polarised): 1.7 h on 32 vCPUs (Intel Xeon).", "r²SCAN+rVV10 single point with independent-particle optics, with its SCF unconverged, 4 runs (32 atoms, 72 k-points, spin-polarised): from 9.3 min to 36 min (both of those: 249 empty bands) on 16 vCPUs, summing to 89 min.", "r²SCAN+rVV10 single point with independent-particle optics, 2 runs (32 atoms, 72 k-points, spin-polarised): 36 min (1 k-point for the optics, 145 empty bands) and 98 min (249 empty bands, k·p interpolation between the k-points) on 32 vCPUs (Intel Xeon).", "Together these used 149 vCPU-hours."]}}